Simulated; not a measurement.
{"material": "amorphous SiO₂/largely crystalline HfO₂ with an oxide layer of 50% Dy and 50% Gd", "family": "dipole layers between amorphous silica and largely crystalline hafnia", "design": {"dopant": "Dy", "codopant": "Gd", "share": 50}, "added_cations_1e14_per_cm2": {"Dy": 3.63, "Gd": 3.63}, "method": "Learned potentials made this structure. NEP89 quenched the two films, and PET-MAD relaxed them, and then, with every mass set to 25 u, melted the middle of the stack at 5000 K, held it at 3200 K for 4.5 ps, cooled it to 1400 K in 9 ps and then to 100 K, and relaxed it. r²SCAN in VASP at 420 eV (PAW, Γ point, dipole correction) then relaxed it for up to 12 steps, towards 0.12 eV/Å. Atoms tagged 0 stayed where the potentials put them, and those tagged 2 moved as one body. A threshold shift is the vacuum step of a blank, which is the same stack with a layer of HfO₂, less this stack's. The learned potential is poor for open 4f shells, so it melted Y in place of Dy, and only the DFT relaxation tells the two apart. There Dy is trivalent, with its 4f electrons held in the core, so their levels are left out of the gap. The learned potential is poor for open 4f shells, so it melted Y in place of Gd, and only the DFT relaxation tells the two apart. There Gd is trivalent, with its 4f electrons held in the core, so their levels are left out of the gap. Our DFT code has no PAW file of Eu, Gd or Yb with 4f in the core, so VASP calculated these cells. The undoped ones are our DFT code's.", "check_against_measurements": "This method missed its check: for six elements, differences between mean shifts were 0.32 V off, where 0.25 was allowed and predicting no change gives 0.44. That supports a large change's direction, and not its size. The other quantities are unchecked. Measured with Dy alone, in other stacks: about −0.25 V from a 1 nm cap, of which an unknown share reached the interface (Van Elshocht et al., Journal of Vacuum Science and Technology B 27, 209, 2009). Measured with Gd alone, in other stacks: about −0.35 V from a cap of unknown dose, though +0.11 V without the gate's silicon overlayer (Caraveo-Frescas et al., Applied Physics Letters, 2012).", "limits": "There is no silicon channel, gate metal or fixed charge, and the layer was put at the interface by hand. The potentials have no explicit long-range electrostatics. PET-MAD's energies favour large dipoles more than r²SCAN's do, so it probably exaggerates differences between layers. The slab's free faces can set its gap. The melt's height is fixed by an assumed volume for each oxide, which the added thickness mostly repeats.", "note": "This is one small glass. Its step scatters from glass to glass by 0.6 to 1.2 V, depending on the layer, so only the mean of many is a prediction. A state's shares are of its weight inside VASP's PAW spheres, and another division would give other shares.", "caution": "Some of these results are doubtful; see the notes after them.", "zero_of_the_shifts": "The blank only adds HfO₂ to HfO₂, which should shift nothing, yet its vacuum step lies 0.26 ± 0.05 V from that of the stack with no layer, for an unknown cause. So the zero of these shifts is unsure by about that much, and those from the blank were mostly more negative than the measured ones.", "threshold_shift_of_all_cells_V": {"mean": -0.397, "standard_error": 0.07, "cells": 128, "mean_from_the_stack_with_no_layer": -0.133}, "r2SCAN": {"vacuum_step_hafnia_less_silica_eV": -0.731, "slab_gap_eV": 4.172, "highest_filled_state_shares": {"O": 0.9, "Si": 0.01, "Hf": 0.0, "Dy": 0.04, "Gd": 0.05}, "lowest_empty_state_shares": {"O": 0.22, "Si": 0.01, "Hf": 0.25, "Dy": 0.16, "Gd": 0.36}, "threshold_shift_V": -0.037, "largest_force_left_eV_per_angstrom": 0.238, "dopants": {"Dy": {"effective_coordination_number": 5.7, "oxygen_bond_angstrom": 2.25, "share_of_its_oxygens_on_Si": 0.1, "share_of_its_oxygens_on_Hf": 0.9}, "Gd": {"effective_coordination_number": 5.38, "oxygen_bond_angstrom": 2.29, "share_of_its_oxygens_on_Si": 0.53, "share_of_its_oxygens_on_Hf": 0.41}}, "Si_O_Si_bridges": 44, "oxygens_on_one_Si": 8, "O_O_bonds": 0}, "structure_from_the_learned_potentials": {"cell_angstrom": [10.5, 10.5, 29.0], "elements": "O Si Si O O Si Si O O Si O O O O O O Si Si O O O O O Si O O O O O Si O O Si Si Si O O O O O Si O Si O O Si O Si O O O O O O Si Si Si O Si O Si O O O O O Si Si Si O O O O O Hf O O O O O Hf O Hf O Hf O O O O Hf O O O O O Hf O Hf Hf O Hf O O Hf Hf O O O O Hf O O Hf O O Hf Hf O Hf Hf O Hf Hf O O O Hf O O O O Hf O Hf O O Hf Hf O O O O O O Dy Gd O Gd O Dy O O O Dy Gd O O O O O Gd Dy O O", "tags": "10001001011011011111001100001111101001110010110010011001110010110010011122221221212122121122222112222121121211221221121211111121211221122211111111111111111111111111", "positions_angstrom": [[0.682, 2.951, 10.387], [0.858, 0.258, 6.429], [0.683, 7.931, 6.081], [0.767, 7.976, 7.711], [7.095, 3.051, 12.761], [5.648, 7.048, 6.336], [1.409, 3.101, 6.494], [6.099, 6.414, 18.2], [6.904, 7.275, 5.283], [2.856, 1.062, 12.042], [9.881, 9.468, 12.792], [8.52, 2.298, 7.957], [0.255, 6.903, 14.706], [5.75, 0.13, 11.76], [2.857, 6.079, 7.801], [2.94, 10.037, 12.606], [2.818, 4.822, 11.154], [6.49, 8.775, 14.838], [8.841, 7.697, 11.172], [2.254, 8.455, 9.437], [10.346, 3.455, 6.236], [1.143, 9.414, 5.547], [3.884, 1.978, 12.876], [9.351, 9.231, 11.268], [4.306, 6.373, 5.68], [8.108, 4.556, 6.735], [7.948, 8.412, 7.368], [8.141, 2.042, 5.483], [8.213, 10.343, 11.0], [7.62, 2.581, 9.277], [8.466, 5.166, 11.684], [1.836, 4.214, 12.347], [4.841, 6.758, 11.343], [8.178, 8.204, 5.747], [6.667, 0.06, 10.491], [1.36, 10.481, 7.952], [1.685, 6.778, 5.553], [2.668, 1.244, 10.389], [6.387, 9.378, 9.379], [4.194, 5.327, 11.82], [8.206, 0.493, 6.037], [6.148, 6.028, 7.484], [8.347, 3.574, 11.969], [6.993, 0.261, 7.132], [3.184, 3.693, 10.055], [3.763, 8.927, 13.469], [1.627, 2.932, 8.081], [8.802, 3.104, 6.56], [10.376, 9.45, 9.994], [5.395, 8.51, 7.065], [6.852, 3.969, 8.986], [8.558, 2.806, 10.558], [4.337, 7.039, 9.827], [9.749, 0.4, 6.551], [2.838, 5.842, 6.207], [2.075, 2.598, 9.608], [7.955, 6.407, 10.778], [6.438, 6.728, 11.262], [6.639, 9.308, 7.8], [1.596, 1.596, 5.861], [0.74, 3.048, 11.987], [2.412, 4.269, 5.921], [4.22, 7.745, 12.476], [6.58, 1.42, 9.601], [9.667, 7.594, 5.558], [8.064, 9.692, 5.042], [2.821, 6.938, 9.239], [0.899, 9.18, 8.802], [7.376, 5.182, 8.052], [8.154, 6.104, 9.174], [9.812, 3.166, 12.736], [2.037, 6.001, 10.348], [4.61, 6.589, 22.146], [4.28, 8.338, 23.957], [3.131, 10.089, 23.531], [7.089, 4.839, 23.911], [0.841, 6.741, 17.899], [9.533, 8.342, 23.954], [7.131, 10.092, 21.952], [5.289, 2.037, 15.446], [0.468, 1.339, 22.425], [7.63, 9.861, 14.54], [5.724, 4.838, 22.433], [8.418, 4.688, 19.919], [3.134, 3.088, 23.529], [1.836, 4.844, 23.907], [3.244, 4.901, 19.481], [7.137, 6.583, 21.95], [5.802, 4.955, 16.096], [7.186, 10.26, 19.865], [4.607, 3.089, 22.138], [4.606, 10.091, 22.147], [9.858, 6.592, 22.142], [1.835, 1.339, 23.897], [9.532, 4.844, 23.958], [2.097, 10.057, 19.78], [3.435, 6.745, 17.715], [8.387, 6.589, 23.534], [5.722, 1.341, 22.436], [9.53, 1.335, 23.953], [8.386, 3.09, 23.54], [3.244, 8.351, 19.87], [1.882, 3.093, 21.945], [2.095, 3.184, 19.705], [9.427, 8.276, 14.626], [7.138, 3.089, 21.953], [3.193, 1.372, 19.992], [9.858, 3.093, 22.149], [0.686, 1.228, 20.321], [9.856, 1.298, 18.81], [9.852, 10.089, 22.136], [7.091, 8.338, 23.903], [4.332, 4.802, 17.61], [1.882, 10.086, 21.944], [1.886, 6.588, 21.945], [7.218, 3.095, 19.817], [7.162, 6.348, 19.925], [4.276, 1.343, 23.957], [9.942, 8.347, 18.227], [3.134, 6.588, 23.532], [5.869, 3.119, 18.222], [4.615, 1.424, 18.56], [2.109, 6.635, 19.63], [1.671, 1.544, 15.258], [3.065, 4.76, 15.956], [5.991, 10.399, 18.284], [0.473, 4.843, 22.43], [8.437, 1.406, 20.252], [1.839, 8.341, 23.902], [3.407, 10.261, 17.952], [0.82, 4.935, 20.208], [8.385, 10.088, 23.533], [7.088, 1.343, 23.912], [7.139, 6.443, 16.379], [6.281, 8.354, 20.185], [4.278, 4.835, 23.952], [0.472, 8.342, 22.426], [5.72, 8.34, 22.433], [0.612, 2.943, 18.381], [5.871, 1.402, 20.295], [8.346, 1.893, 14.936], [8.85, 7.032, 19.132], [5.949, 4.76, 20.377], [3.359, 2.918, 17.891], [2.039, 6.636, 15.863], [1.989, 10.232, 16.208], [8.849, 7.858, 16.583], [6.32, 1.196, 13.63], [5.178, 9.474, 14.11], [4.876, 8.418, 18.274], [2.883, 8.52, 14.802], [0.772, 10.171, 18.144], [5.941, 8.293, 16.29], [7.214, 3.116, 16.282], [3.395, 2.844, 14.878], [0.684, 8.366, 20.137], [1.307, 1.607, 12.54], [8.776, 9.953, 18.681], [7.32, 7.368, 14.449], [8.478, 5.022, 16.632], [10.089, 1.013, 14.187], [9.862, 4.814, 18.362], [8.508, 2.684, 18.105], [10.499, 9.75, 15.464]]}, "structure_after_r2SCAN": {"cell_angstrom": [10.5, 10.5, 29.0], "elements": "O Si Si O O Si Si O O Si O O O O O O Si Si O O O O O Si O O O O O Si O O Si Si Si O O O O O Si O Si O O Si O Si O O O O O O Si Si Si O Si O Si O O O O O Si Si Si O O O O O Hf O O O O O Hf O Hf O Hf O O O O Hf O O O O O Hf O Hf Hf O Hf O O Hf Hf O O O O Hf O O Hf O O Hf Hf O Hf Hf O Hf Hf O O O Hf O O O O Hf O Hf O O Hf Hf O O O O O O Dy Gd O Gd O Dy O O O Dy Gd O O O O O Gd Dy O O", "tags": "10001001011011011111001100001111101001110010110010011001110010110010011122221221212122121122222112222121121211221221121211111121211221122211111111111111111111111111", "positions_angstrom": [[0.667, 3.046, 10.369], [0.858, 0.258, 6.429], [0.683, 7.931, 6.081], [0.767, 7.976, 7.711], [7.052, 3.292, 12.851], [5.648, 7.048, 6.336], [1.409, 3.101, 6.494], [6.09, 6.558, 17.708], [6.904, 7.275, 5.283], [2.839, 1.114, 11.945], [9.981, 9.502, 12.613], [8.52, 2.298, 7.957], [0.212, 6.783, 14.219], [5.611, 0.29, 11.629], [2.857, 6.079, 7.801], [2.931, 10.056, 12.371], [2.801, 4.859, 11.173], [6.56, 8.894, 14.444], [8.844, 7.714, 11.129], [2.232, 8.455, 9.468], [10.346, 3.455, 6.236], [1.143, 9.414, 5.547], [3.829, 1.991, 12.867], [9.312, 9.263, 11.159], [4.306, 6.373, 5.68], [8.108, 4.556, 6.735], [7.948, 8.412, 7.368], [8.141, 2.042, 5.483], [8.112, 10.328, 11.0], [7.61, 2.58, 9.273], [8.589, 5.18, 11.615], [1.833, 4.222, 12.364], [4.905, 6.714, 11.209], [8.178, 8.204, 5.747], [6.594, 0.08, 10.427], [1.36, 10.481, 7.952], [1.685, 6.778, 5.553], [2.673, 1.305, 10.303], [6.346, 9.354, 9.37], [4.19, 5.367, 11.812], [8.206, 0.493, 6.037], [6.148, 6.028, 7.484], [8.34, 3.626, 11.997], [6.993, 0.261, 7.132], [3.174, 3.754, 10.053], [3.829, 8.985, 13.182], [1.627, 2.932, 8.081], [8.802, 3.104, 6.56], [10.286, 9.508, 9.881], [5.395, 8.51, 7.065], [6.852, 3.969, 8.986], [8.457, 2.75, 10.629], [4.347, 6.98, 9.718], [9.749, 0.4, 6.551], [2.838, 5.842, 6.207], [2.065, 2.666, 9.594], [8.032, 6.387, 10.702], [6.486, 6.604, 11.098], [6.639, 9.308, 7.8], [1.596, 1.596, 5.861], [0.721, 3.071, 11.976], [2.412, 4.269, 5.921], [4.383, 7.836, 12.232], [6.568, 1.404, 9.492], [9.667, 7.594, 5.558], [8.064, 9.692, 5.042], [2.8, 6.936, 9.226], [0.899, 9.18, 8.802], [7.376, 5.182, 8.052], [8.247, 6.082, 9.109], [9.795, 3.166, 12.732], [2.018, 6.037, 10.369], [4.66, 6.835, 21.58], [4.33, 8.584, 23.391], [3.181, 10.335, 22.965], [7.139, 5.085, 23.345], [0.843, 6.966, 17.397], [9.583, 8.588, 23.388], [7.182, 10.338, 21.385], [5.093, 1.949, 15.522], [0.518, 1.585, 21.859], [7.704, 9.958, 14.116], [5.774, 5.084, 21.866], [8.458, 4.952, 19.38], [3.184, 3.334, 22.963], [1.887, 5.09, 23.341], [3.265, 5.105, 18.999], [7.187, 6.829, 21.383], [5.753, 5.091, 15.596], [7.25, 10.508, 19.306], [4.658, 3.335, 21.572], [4.656, 10.338, 21.58], [9.909, 6.838, 21.575], [1.885, 1.585, 23.331], [9.582, 5.09, 23.392], [2.183, 10.301, 19.269], [3.442, 6.974, 17.289], [8.438, 6.835, 22.968], [5.772, 1.587, 21.87], [9.58, 1.581, 23.387], [8.436, 3.336, 22.973], [3.281, 8.579, 19.408], [1.932, 3.339, 21.379], [2.136, 3.39, 19.168], [9.442, 8.166, 14.222], [7.188, 3.336, 21.387], [3.263, 1.623, 19.348], [9.908, 3.339, 21.583], [0.762, 1.506, 19.781], [9.914, 1.542, 18.302], [9.902, 10.335, 21.57], [7.141, 8.585, 23.337], [4.365, 5.075, 17.197], [1.932, 10.332, 21.378], [1.936, 6.834, 21.378], [7.263, 3.343, 19.313], [7.234, 6.601, 19.39], [4.327, 1.59, 23.391], [9.98, 8.614, 17.616], [3.184, 6.834, 22.966], [5.881, 3.417, 17.772], [4.715, 1.65, 17.876], [2.122, 6.882, 19.138], [1.403, 1.621, 15.067], [3.08, 5.014, 15.544], [6.062, 10.603, 17.735], [0.523, 5.089, 21.864], [8.502, 1.63, 19.732], [1.889, 8.587, 23.335], [3.48, 10.415, 17.478], [0.85, 5.183, 19.677], [8.436, 10.334, 22.967], [7.138, 1.589, 23.346], [7.079, 6.546, 15.9], [6.328, 8.597, 19.641], [4.329, 5.081, 23.386], [0.522, 8.589, 21.86], [5.77, 8.586, 21.867], [0.644, 3.199, 17.853], [5.938, 1.627, 19.71], [8.206, 1.878, 14.774], [8.879, 7.357, 18.619], [6.012, 5.011, 19.843], [3.367, 3.165, 17.303], [1.989, 6.781, 15.436], [2.062, 10.273, 15.798], [8.782, 7.872, 16.117], [6.167, 1.328, 13.536], [5.185, 9.609, 13.862], [4.909, 8.626, 17.83], [2.927, 8.523, 14.45], [0.839, 10.414, 17.691], [6.031, 8.416, 15.891], [7.215, 3.34, 15.908], [3.185, 2.941, 14.897], [0.732, 8.596, 19.583], [1.28, 1.601, 12.426], [8.832, 10.221, 18.095], [7.303, 7.466, 13.974], [8.457, 5.17, 16.121], [9.912, 0.927, 14.061], [9.9, 5.068, 17.846], [8.54, 2.936, 17.639], [10.533, 9.513, 15.314]]}, "notes_on_the_results": {"known_limit": "Where our DFT code holds a lanthanide's 4f shell in the core, it uses pslibrary's PAW files with an added f projector. That projector was set by agreement with VASP, so a repeat in VASP isn't wholly independent. "}, "run_times": ["melt and quench of 2 cells with the learned potential PET-MAD, 64 runs (164 atoms): 2,118 to 5,476 s each on 4 vCPUs (AMD EPYC, Intel Xeon).", "r²SCAN relaxation in VASP, 128 runs (164 atoms): 1,031 to 5,583 s each on 16 vCPUs (AMD EPYC, Intel Xeon).", "HSE06 single point in VASP, 4 runs (164 atoms): 1,487 to 2,239 s each on 16 vCPUs (AMD EPYC)."]}